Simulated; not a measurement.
{"material": "amorphous La₅₅Zr₃₇Y₈ oxynitride with 39% N", "family": "amorphous high-κ oxides", "design": {"base": "La", "second": "Y", "second_percent": 8, "third": "Zr", "third_percent": 37, "fourth": null, "fourth_percent": 0, "nitrogen": 39}, "nominal_atomic_percent": {"La": 22.82, "N": 22.82, "O": 35.69, "Y": 3.32, "Zr": 15.35}, "method": "One cell of this glass, which learned potentials quenched from the melt and DFT then relaxed. One cell's values scatter about the glass's. Springs kept the hot anions from pairing. So fast a quench leaves more disorder than a real glass has, and the composition may really crystallise or unmix. VASP then calculated the cells in r²SCAN+rVV10 at one k-point, without spin. A cell counts as relaxed if no force is over 0.15 eV/Å. A learned potential proposes how the ions follow a strain or a field, and directions in which it slides are pinned. That can leave one cell's modulus a fifth too high. The moduli are Voigt's averages, an upper bound. Neighbours are counted within 1.32 times the cation's usual distance to its three nearest anions, and their means are over the cations. The mean bond length averages each kind of bond's median. The formation energy is from the elements' crystals and molecules, whose runs had their own cutoff and k-meshes, with no correction. The electrons' responses are plain r²SCAN's. The spectrum is of independent electrons on a finer mesh, with the empty bands raised by HSE06's shift. Tauc's line is fitted where α is 30,000 to 200,000 per cm, and no gap is given where it ends well below the cells' lowest transitions. The index is at 633 nm, from ε∞ in a finite field, with that spectrum's dispersion.", "check_against_measurements": {"summary": "Against measurements on dense films and bulk glasses of oxides and oxynitrides, this method's mean error, and its root-mean-square error in a change, were: density 1% low and 5% (45 cases); Young's modulus 18% low and 21% (29 cases); index 1% high and 3% (34 cases); dielectric constant κ 3% low and 37% (76 cases); Tauc gap 13% low and 23% (31 cases, and 1 with no value). Over amorphous materials of all sorts, they were 1% high and 2% for 50 bond lengths, and 1% high and 13% for 53 coordination numbers. No formation energy or thermal conductivity was compared.", "properties": {"density": {"bar": "met", "least_change_taken_as_resolved": "12%"}, "Young's modulus": {"bar": "missed, with an error in a change of 21% (23% among films), against a bar of 11% and 64% for predicting no change", "least_change_taken_as_resolved": "26%"}, "refractive index": {"bar": "missed, with an error in a change of 4.1% among films, against a bar of 3.5% and 19% for predicting no change", "least_change_taken_as_resolved": "7%"}, "dielectric constant κ": {"bar": "missed, with an error in a change of 37% (45% among films), against a bar of 15% and 90% for predicting no change", "least_change_taken_as_resolved": "57%"}, "Tauc gap": {"bar": "missed, with an error in a change of 23%, against a bar of 9% and 39% for predicting no change", "least_change_taken_as_resolved": "26%"}, "mean bond length": {"bar": "missed, with an error in a change of 2.7% among films, against a bar of 2% and 22% for predicting no change", "least_change_taken_as_resolved": "4%"}, "mean coordination number": {"bar": "missed, with an error in a change of 13% (15% among films), against a bar of 10% and 69% for predicting no change", "least_change_taken_as_resolved": "17%"}}}, "known_limit": "In the comparison with measurements, five of nine films with much La or Zr had a calculated κ of 1.6 to 1.8 times the measured one, though two of LaLuO₃ had a third too little. So a rise in κ that comes from adding either may not be real.", "atoms_in_the_cell": {"La": 22, "N": 23, "O": 35, "Y": 3, "Zr": 16}, "density_g_per_cm3": 5.804, "youngs_modulus_gpa": 98.156, "mean_coordination": 5.829, "mean_bond_length_angstrom": 2.355, "formation_energy_ev_per_atom": -2.805, "static_dielectric_constant": 23.323, "refractive_index": 2.385, "tauc_gap_ev": 3.32, "bulk_modulus_gpa": 81.442, "shear_modulus_gpa": 37.778, "electronic_dielectric_constant": 5.319, "hse06_gap_between_levels_at_gamma_ev": 3.257, "failures": [], "structure_from_the_learned_potential": {"cubic_cell_side_angstrom": 11.752, "positions_angstrom": {"La": [[11.073, 10.693, 11.291], [4.948, 2.816, 4.334], [1.73, 3.374, 7.312], [4.988, 9.26, 8.778], [8.405, 10.575, 8.495], [4.08, 4.829, 9.878], [4.735, 10.379, 2.587], [9.848, 0.725, 5.44], [10.875, 4.788, 10.335], [7.964, 6.584, 2.898], [9.951, 4.55, 6.113], [6.25, 0.075, 5.697], [2.479, 7.99, 4.062], [7.188, 3.249, 8.24], [6.098, 0.221, 11.215], [7.286, 4.256, 0.084], [1.685, 7.796, 10.636], [4.858, 6.159, 6.431], [0.886, 10.739, 7.693], [8.511, 10.608, 2.673], [4.924, 5.66, 2.573], [8.417, 7.808, 11.268]], "N": [[8.994, 7.8, 6.786], [6.839, 4.104, 2.767], [2.335, 10.279, 3.721], [0.173, 8.175, 3.439], [8.904, 3.16, 10.135], [4.418, 0.668, 3.97], [9.679, 5.938, 1.242], [0.073, 8.324, 6.698], [10.462, 11.696, 7.736], [4.486, 9.805, 11.751], [6.512, 6.744, 0.698], [1.614, 3.949, 11.031], [0.89, 5.263, 5.69], [2.563, 2.658, 5.074], [11.204, 1.44, 10.718], [7.823, 0.946, 4.061], [3.715, 0.495, 10.358], [6.077, 11.454, 8.538], [9.225, 6.407, 9.41], [0.722, 9.284, 0.908], [1.554, 10.019, 9.847], [6.079, 8.038, 7.1], [9.834, 3.208, 4.074]], "O": [[9.658, 8.99, 1.112], [11.297, 3.793, 8.196], [7.076, 8.502, 9.554], [2.918, 5.46, 7.866], [8.554, 11.674, 10.718], [5.94, 5.476, 8.574], [3.025, 7.757, 6.324], [6.717, 10.78, 1.395], [6.289, 6.926, 4.517], [0.96, 1.395, 8.337], [9.952, 2.937, 1.378], [0.418, 6.646, 8.952], [5.523, 2.296, 6.607], [3.564, 5.991, 0.44], [3.287, 2.877, 8.888], [6.159, 9.907, 4.319], [5.858, 3.325, 10.418], [3.606, 5.5, 4.509], [9.188, 2.377, 7.103], [10.137, 9.155, 9.686], [10.022, 6.084, 4.165], [3.969, 7.478, 10.08], [8.097, 10.547, 6.145], [0.634, 6.361, 0.507], [0.683, 0.705, 3.695], [0.665, 3.996, 2.472], [7.838, 5.057, 6.888], [3.278, 3.986, 2.396], [10.704, 10.322, 4.463], [10.579, 11.684, 1.742], [7.529, 1.925, 0.892], [1.577, 0.525, 0.635], [2.954, 11.686, 6.684], [8.681, 8.546, 3.937], [4.141, 7.961, 2.283]], "Y": [[4.244, 1.033, 8.211], [1.774, 1.838, 10.407], [0.13, 1.695, 1.82]], "Zr": [[11.241, 7.742, 1.574], [10.491, 4.632, 2.701], [1.964, 4.847, 0.937], [0.45, 10.392, 2.924], [10.521, 8.312, 5.028], [7.561, 6.759, 8.112], [7.233, 8.611, 5.519], [8.208, 2.528, 2.846], [10.66, 1.787, 8.64], [4.772, 7.776, 0.25], [2.566, 0.449, 4.715], [9.283, 1.711, 11.453], [2.74, 10.849, 11.356], [1.974, 4.293, 4.17], [10.472, 7.765, 8.308], [1.453, 6.698, 7.04]]}}, "structure_relaxed_by_dft": {"cubic_cell_side_angstrom": 11.746, "positions_angstrom": {"La": [[11.059, 10.589, 11.261], [4.899, 2.971, 4.323], [1.659, 3.401, 7.351], [4.892, 9.179, 8.7], [8.324, 10.455, 8.544], [4.037, 4.759, 9.872], [4.806, 10.551, 2.53], [9.873, 0.471, 5.563], [10.742, 4.763, 10.32], [8.03, 6.281, 3.051], [9.878, 4.515, 6.153], [6.305, 0.153, 5.641], [2.748, 8.286, 4.298], [7.165, 3.21, 8.222], [6.068, 0.263, 11.11], [7.137, 4.226, 0.073], [1.651, 7.661, 10.69], [4.86, 6.152, 6.466], [0.937, 10.719, 7.74], [8.586, 10.536, 2.635], [4.874, 5.821, 2.631], [8.413, 7.641, 11.302]], "N": [[9.021, 7.722, 6.744], [6.574, 4.045, 2.691], [2.485, 10.492, 3.673], [0.522, 8.4, 3.545], [8.947, 2.963, 10.027], [4.468, 0.825, 3.991], [9.27, 5.434, 0.754], [0.122, 8.372, 6.698], [10.416, 11.608, 7.856], [4.568, 9.891, 11.738], [6.423, 6.748, 0.769], [1.692, 3.912, 11.091], [0.72, 5.3, 5.79], [2.503, 2.813, 5.113], [11.228, 1.355, 10.796], [7.987, 1.019, 4.102], [3.644, 0.435, 10.275], [6.086, 11.418, 8.55], [9.234, 6.344, 9.334], [0.838, 9.224, 0.911], [1.547, 9.855, 9.825], [6.121, 8.024, 7.066], [9.304, 4.089, 3.813]], "O": [[9.72, 8.806, 1.162], [11.23, 3.736, 8.216], [7.006, 8.363, 9.593], [2.921, 5.428, 7.872], [8.589, 11.594, 10.746], [5.934, 5.446, 8.617], [3.134, 7.884, 6.636], [6.807, 10.901, 1.411], [6.291, 6.883, 4.508], [0.909, 1.371, 8.351], [10.004, 2.658, 1.548], [0.417, 6.604, 8.924], [5.554, 2.304, 6.634], [3.412, 6.133, 0.498], [3.229, 2.854, 8.895], [6.146, 9.918, 4.33], [5.809, 3.078, 10.245], [3.388, 5.811, 4.547], [9.257, 2.356, 6.997], [10.055, 9.042, 9.728], [10.482, 6.518, 3.324], [3.923, 7.496, 10.096], [8.128, 10.525, 6.136], [0.407, 6.166, 0.716], [0.646, 0.766, 3.776], [0.654, 3.866, 2.506], [7.773, 5.051, 6.838], [3.271, 4.097, 2.509], [10.711, 10.293, 4.404], [10.695, 11.524, 1.742], [7.516, 2.001, 0.859], [1.683, 0.423, 0.69], [2.968, 11.727, 6.662], [8.717, 8.446, 3.955], [4.19, 8.131, 2.302]], "Y": [[4.262, 1.065, 8.193], [1.781, 1.8, 10.415], [0.212, 1.619, 1.788]], "Zr": [[11.372, 7.764, 1.75], [10.471, 4.653, 2.247], [1.968, 4.809, 1.023], [0.593, 10.438, 2.895], [10.668, 8.318, 4.94], [7.547, 6.744, 8.108], [7.268, 8.6, 5.467], [8.121, 2.615, 2.843], [10.603, 1.752, 8.695], [4.765, 7.85, 0.267], [2.59, 0.579, 4.73], [9.275, 1.636, 11.487], [2.744, 10.759, 11.318], [1.851, 4.444, 4.218], [10.462, 7.734, 8.281], [1.465, 6.741, 7.076]]}}, "run_times": ["melt and quench on the learned potential PET-MAD-S 1.6 (with VASP's single points, to correct its pressure), 6 runs (99 to 101 atoms): 10,000 to 10,566 s each on 4 vCPUs (AMD EPYC).", "r²SCAN+rVV10 relaxation in VASP, 6 runs (99 to 101 atoms): 1,313 to 5,251 s each on 16 vCPUs (AMD EPYC, Intel Xeon).", "r²SCAN response to a field in VASP, 4 runs (99 to 101 atoms): 3,987 to 9,285 s each on 16 vCPUs (AMD EPYC).", "r²SCAN response to a field in VASP (again, by damped steps, as the Born charges had missed their sum rule) (101 atoms): 6,909 s on 16 vCPUs (AMD EPYC).", "r²SCAN+rVV10 force constants in VASP, 4 runs (99 to 101 atoms): 1,047 to 2,132 s each on 16 vCPUs (AMD EPYC, Intel Xeon).", "r²SCAN+rVV10 elastic constants in VASP, 6 runs (99 to 101 atoms): 2,156 to 3,685 s each on 16 vCPUs (AMD EPYC, Intel Xeon).", "HSE06 levels in VASP, 4 runs (99 to 101 atoms): 425 to 1,108 s each on 16 vCPUs (AMD EPYC, Intel Xeon).", "r²SCAN optical spectrum in VASP, 4 runs (99 to 101 atoms): 1,046 to 2,014 s each on 16 vCPUs (AMD EPYC, Intel Xeon)."]}